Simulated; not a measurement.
{"formula": "Ti6Rh7Al16", "space_group": "Fm-3m", "property": "phonon-limited electrical resistivity", "method": {"name": "An attempt at harmonic phonons and their coupling to the electrons by linear response in r²SCAN, without spin–orbit coupling", "program": "dft", "known_error": "In our tests, several metals that have been made had an imaginary phonon in PBEsol, and of the 48 that didn't, three had one in r²SCAN."}, "notes": ["The run wasn't on the structure given, but on the one to which it relaxes again in r²SCAN without moments."], "caution": "The crystal's structure or ground state is in some doubt; see the notes after the results.", "structure": {"cell": {"a": 12.044}, "sites": [["Ti", "24e", 0.321, 0, 0], ["Rh", "4a", 0, 0, 0], ["Rh", "24d", 0, 0.25, 0.25], ["Al", "32f", 0.1199, 0.1199, 0.1199], ["Al", "32f", 0.341, 0.341, 0.341]], "relaxed_in": "r²SCAN", "starting_structure": "a calculated one from the Materials Project"}, "values": {"resistivity_300K_microohm_cm": null}, "ground_state": {"method": "r²SCAN", "program": "dft", "energy_above_hull_meV_per_atom": 19, "magnetic_order": "ferromagnetic", "kind_of_order_is_decided_in_this_method": false}, "notes_on_the_results": {"notes": ["No value is given. The ground state has moments, which a run in PBEsol didn't keep, and this calculation is of the crystal without them.", "In r²SCAN it has an imaginary harmonic phonon, of 8.0i meV at q = (1, 0, 0) in the reciprocal axes of the cell that is given. The crystal may distort, or be held by its atoms' own motion, or the functional may be wrong. In that phonon, Ti has 87% of the atoms' mean square displacement. Of the mean square motion between Ti and its nearest neighbours (Al), nearly all is across the bonds.", "The remaining notes are on the crystal's structure and ground state.", "The magnetic order is undecided, since the lowest states are too close to rank with confidence. DFT often gives a metal weak moments that the real one lacks, so this one's may not be real."]}, "run_times": {"this_property": ["r²SCAN single point (29 atoms, 3×3×3 k-mesh): 17 s on 4 vCPUs (Intel Xeon).", "r²SCAN single point (29 atoms, 6×6×6 k-mesh): 14 s on 16 vCPUs (Intel Xeon).", "r²SCAN relaxation (29 atoms, 5×5×5 k-mesh, 2 steps): 10 s on 16 vCPUs (Intel Xeon).", "r²SCAN DFPT electron–phonon coupling with its ground state, Boltzmann resistivity and Eliashberg equations, stopped early after an imaginary phonon (29 atoms, 108 k-points, 4-point q-mesh): 5.1 min on 60 vCPUs (Intel Xeon).", "Together these used 5.2 vCPU-hours."]}}